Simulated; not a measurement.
{"subject": "A step of wet etching: the Si–O bond of Si(OH)₂–O in the ring Si(OH)₂O(SiH₂O)₃, attacked in water by HF₂⁻ with NH₄⁺, with 3 further water molecules", "context": "The cluster is a free molecule that stands for one site of SiO₂, with no lattice to hold it. The etchant is met in buffered HF. Clusters and etchants are crossed systematically, so this needn't be a workable etch, and one step's rate isn't a film's etch rate.", "cluster_smiles": "O[Si:1]1(O)O[SiH2]O[SiH2]O[SiH2][O:2]1", "etchant_smiles": "[F-:3].F.[NH4+]", "numbered_atoms": "1 is the centre, 2 leaves it, and 3 or an atom like it attacks. Protons on N, O, S and halogens are free to move, so the names are of the starting forms.", "total_charge": 0, "method": {"search": "A learned potential (OrbMol-v2), with a correction for the solvent that we fitted to DFT, searched at random for the complexes, intermediates and saddles, with protons passing directly or by way of the other molecules. It kept only paths on which the named etchant breaks the named bond, though a water may bind the centre too, and which leave the cluster's other bonds whole. So an attack by another of the molecules, on another bond or on a capping group may be faster. Most of that search ran on a quicker network that we taught to copy the potential, which then refined the lowest. All structures are closed shells, so no path by way of radicals, or of the solid's own electrons and holes, was searched.", "structures_and_vibrations": "B3LYP-D4 in PySCF, in a C-PCM continuum of water with SMD's radii (but at least 2 Å for metals), then converged the lowest candidates, followed each saddle downhill to both its ends by relaxations in short steps, and gave the vibrations, by differences of its forces. Its basis is def2-SVP on H to F, and def2-TZVP on heavier atoms without the main groups' f functions, with diffuse functions on N, chalcogens and halogens. Every structure, vibration and energy here is from DFT or beyond. ", "energies": "Final energies are single points by PySCF, in the def2-TZVPD basis with density fitting, in SMD's continuum of water at 25 °C, with SMD18's radii for Br and I and at least 2 Å for each metal. Elements past Kr have def2's scalar-relativistic core potentials, and there is no other relativity, no spin–orbit coupling and no counterpoise correction. The second continuum is C-PCM, with 1.2 times the van der Waals radii (1.32 Å for H, and at least 2.4 Å for metals) and no surface tensions. The values in a vacuum are on the same structures. There most ions with two or more negative charges don't bind their last electrons, which only the basis holds in. CCSD(T) is a composite estimate of its basis limit in a vacuum, with ωB97M-V's solvation energy added: Hartree–Fock in quadruple zeta, MP2's correlation extrapolated from triple and quadruple zeta (both by PySCF), and Psi4's DLPNO-CCSD(T) less its local MP2 in triple zeta, with its normal cut-offs, but for a tight one on pairs and looser ones on triples. The bases are jun-cc-pV(n+d)Z for H, B to F and Al to Cl, cc-pwCVnZ for the d block, and aug-cc-pwCVnZ less its highest diffuse shell for the heavier p block, with core potentials from Cu on. The d block's outer cores and the heavier p block's d shells are correlated, and other cores are frozen. On 14 small reactions of ours, the local approximation was 0.014 eV (0.6% of their mean size) from canonical CCSD(T) on average, and at most 0.04 eV (3%), and bound every complex a little too weakly. ωB97M-V was repeated in def2-QZVPPD, as a check of the basis. Psi4 repeated ωB97M-V as a second code, with PCMSolver's IEF-PCM on the same spheres, in the median of five tilings. It began from PySCF's orbitals in a small basis, and took from PySCF SMD's surface tensions and any core potentials' integrals.", "charges_and_bond_orders": "Charges, Wiberg's bond orders (both in intrinsic atomic orbitals) and frontier levels are ωB97M-V's in SMD. Atoms are numbered by their lines in that point's own structure, and angles are in degrees.", "free_energies": "A free energy adds to each method's energy the zero-point and thermal terms of a rigid rotor and harmonic oscillator, with Grimme's free-rotor entropy for soft modes, at 1 mol/L. Each state is the lowest arrangement that was found for it, with no symmetry number or entropy of conformers, so values are for one bond. Changes of conformer and of hydrogen bonds, the moves of protons away from an intermediate's centre or within the reactants' and products' complexes, and a metal's uptake of water are all taken to be fast.", "barriers_and_rates": "The barrier is the largest rise in free energy along the path, from the separate reactants, their complex, or any intermediate that is reached before that rise's top. B3LYP-D4, with estimated thermal terms, judges which minima off the path are so reached. But where such a minimum seemed deep enough to raise the barrier, and its way in lay within about 30 kJ/mol of that top, ωB97M-V at 25 °C settles it for all methods. Every method's barrier is along the path that is lowest by ωB97M-V, which needn't be its own lowest. Rates are Eyring's, with no tunnelling or recrossing. The continuum is that of pure water at 25 °C at every temperature, which is a rough stand-in for a hot or concentrated bath, and its own entropy is counted in the energy. Bringing molecules together costs a gas's entropy here, so a barrier from the separate reactants probably grows too fast with temperature, by roughly 15 kJ/mol in 100 K, and these rates give no reliable activation energy."}, "known_errors": "These calculations missed their check against measurements, in every method. On 31 measured rates of molecules in water, ωB97M-V's barriers are 13 kJ/mol (17%) off on average, which is over a hundredfold in rate. It orders 49 of 53 clearly different pairs of molecules' rates rightly, but its differences are about as far off as the measured ones are large. Against 19 etch rates of Si, Ge and their compounds, each taken as one site's barrier, it's 27 kJ/mol (30%) off, and orders only 16 of 21 clear pairs rightly, so it doesn't predict selectivities. Its 22 activation energies are 30 kJ/mol (51%) too low on average. No molecule tested an oxidation, fluoride's attack on Si, or any bond of Si or Ge but Si–O, and nothing tested HfO₂, ZrO₂, a low-k film or any III–V compound but AlN. For Si–O bonds, ωB97M-V's barriers are 13 kJ/mol (19%) too high on average for four methylsiloxanes with H₃O⁺ and OH⁻, but 30 (30%) too low against six etch rates of silica. In our own tests, three new searches in place of the one, with an earlier and less thorough way of following them up, moved 102 barriers by 4 kJ/mol (6%) on average, 13 of them by over 10, and by at most 26. Converging and vibrating the structures again in a triple-zeta basis on every atom moved 21 smaller cases' barriers by 1.2 kJ/mol (1.4%) on average, and by at most 4. The forces leave out the grid's response. Adding it, on a finer grid, moved 34 structures' free energies by 0.3 kJ/mol on average (0.4% of a typical barrier), and by at most 3.", "separate_reactants": {"about": "The zero of every level is the cluster alone at 1 mol/L, and the etchant together with its waters at 1 mol/L, each in the continuum. That leaves out the coming together of HF₂⁻ and NH₄⁺ from a dilute bath, whose free energy is +11 kJ/mol by ωB97M-V at 1 mol/L, from three waters round each.", "cluster": {"centre": "Si2", "centre's_charge": 1.97, "centre's_neighbours": [{"atoms": "Si2–O10", "group": "O(Si), which leaves", "length_ang": 1.622, "bond_order": 0.71, "charge": -1.02, "hydrogen_bonds_accepted": 0}, {"atoms": "Si2–O1", "group": "OH", "length_ang": 1.634, "bond_order": 0.75, "charge": -0.91, "hydrogen_bonds_accepted": 0, "angle_from_the_leaving_atom": 105}, {"atoms": "Si2–O3", "group": "OH", "length_ang": 1.631, "bond_order": 0.76, "charge": -0.91, "hydrogen_bonds_accepted": 0, "angle_from_the_leaving_atom": 111}, {"atoms": "Si2–O4", "group": "O(Si)", "length_ang": 1.618, "bond_order": 0.72, "charge": -1.02, "hydrogen_bonds_accepted": 0, "angle_from_the_leaving_atom": 111}], "highest_filled_eV": -10.744, "lowest_empty_eV": 0.69, "imaginary_modes_counted_as_real_per_cm": ["8i"]}, "etchant_with_its_waters": {"molecules": "HF₂⁻ + NH₄⁺ + 3 H₂O", "highest_filled_eV": -11.541}}, "mechanism": "associative: the centre takes a new group, and the bond breaks afterwards", "lowest_path_found": [{"point": "the reactants' complex", "molecules": "Si₄H₈O₆ + HF₂⁻ + NH₄⁺ + 3 H₂O", "free_energy_at_25_C_kJ_per_mol": {"ωB97M-V": 18.0, "PBE0-D3(BJ)": 9.5, "r²SCAN-D4": 10.1, "LC-ωPBE-D3(BJ)": 16.1, "ωB97M-V in C-PCM": 19.3}, "energy_without_thermal_terms_by_ωB97M-V_kJ_per_mol": -47.8, "centre": "Si2", "centre's_charge": 1.94, "centre's_neighbours": [{"atoms": "Si2–O10", "group": "O(Si), which leaves", "length_ang": 1.627, "bond_order": 0.71, "charge": -1.01, "hydrogen_bonds_accepted": 0}, {"atoms": "Si2–O1", "group": "OH", "length_ang": 1.631, "bond_order": 0.75, "charge": -0.92, "hydrogen_bonds_accepted": 1, "angle_from_the_leaving_atom": 106}, {"atoms": "Si2–O3", "group": "OH", "length_ang": 1.62, "bond_order": 0.8, "charge": -0.93, "hydrogen_bonds_accepted": 0, "angle_from_the_leaving_atom": 108}, {"atoms": "Si2–O4", "group": "O(Si)", "length_ang": 1.636, "bond_order": 0.7, "charge": -1.02, "hydrogen_bonds_accepted": 0, "angle_from_the_leaving_atom": 109}], "imaginary_modes_counted_as_real_per_cm": ["14i"]}, {"point": "saddle 1", "what": "Between the two ends of its descents, Si2–F11 forms and H34 moves from F12 to O16.", "unstable_mode_per_cm": "144i", "that_mode_mostly_changes": ["Si2–F11"], "free_energy_at_25_C_kJ_per_mol": {"ωB97M-V": 42.4, "PBE0-D3(BJ)": 48.8, "r²SCAN-D4": 37.5, "LC-ωPBE-D3(BJ)": 46.8, "ωB97M-V in C-PCM": 44.9}, "energy_without_thermal_terms_by_ωB97M-V_kJ_per_mol": -31.6, "centre": "Si2", "centre's_charge": 1.91, "centre's_neighbours": [{"atoms": "Si2–O10", "group": "O(Si), which leaves", "length_ang": 1.634, "bond_order": 0.71, "charge": -1.01, "hydrogen_bonds_accepted": 0}, {"atoms": "Si2–O1", "group": "OH", "length_ang": 1.654, "bond_order": 0.72, "charge": -0.87, "hydrogen_bonds_accepted": 1, "angle_from_the_leaving_atom": 122}, {"atoms": "Si2–O3", "group": "OH", "length_ang": 1.676, "bond_order": 0.66, "charge": -0.89, "hydrogen_bonds_accepted": 1, "angle_from_the_leaving_atom": 96}, {"atoms": "Si2–O4", "group": "O(Si)", "length_ang": 1.637, "bond_order": 0.71, "charge": -1.01, "hydrogen_bonds_accepted": 0, "angle_from_the_leaving_atom": 116}, {"atoms": "Si2–F11", "group": "F", "length_ang": 2.251, "bond_order": 0.19, "charge": -0.67, "hydrogen_bonds_accepted": 1, "angle_from_the_leaving_atom": 81}], "other_changing_bonds": [{"atoms": "F12–H34", "length_ang": 1.081, "bond_order": 0.47}, {"atoms": "O16–H34", "length_ang": 1.284, "bond_order": 0.36}]}, {"point": "intermediate 1", "what": "an adduct", "molecules": "Si₄H₈O₆F⁻ + HF + NH₄⁺ + 3 H₂O", "free_energy_at_25_C_kJ_per_mol": {"ωB97M-V": 27.1, "PBE0-D3(BJ)": 34.1, "r²SCAN-D4": 24.2, "LC-ωPBE-D3(BJ)": 33.0, "ωB97M-V in C-PCM": 28.4}, "energy_without_thermal_terms_by_ωB97M-V_kJ_per_mol": -47.9, "centre": "Si2", "centre's_charge": 1.9, "centre's_neighbours": [{"atoms": "Si2–O10", "group": "O(Si), which leaves", "length_ang": 1.686, "bond_order": 0.64, "charge": -1.0, "hydrogen_bonds_accepted": 1}, {"atoms": "Si2–O1", "group": "OH", "length_ang": 1.747, "bond_order": 0.54, "charge": -0.82, "hydrogen_bonds_accepted": 1, "angle_from_the_leaving_atom": 93}, {"atoms": "Si2–O3", "group": "OH", "length_ang": 1.679, "bond_order": 0.7, "charge": -0.88, "hydrogen_bonds_accepted": 1, "angle_from_the_leaving_atom": 119}, {"atoms": "Si2–O4", "group": "O(Si)", "length_ang": 1.669, "bond_order": 0.68, "charge": -1.01, "hydrogen_bonds_accepted": 0, "angle_from_the_leaving_atom": 115}, {"atoms": "Si2–F11", "group": "F", "length_ang": 1.768, "bond_order": 0.45, "charge": -0.62, "hydrogen_bonds_accepted": 0, "angle_from_the_leaving_atom": 89}]}, {"point": "saddle 2", "what": "Between the two ends of its descents, H25 moves from F12 to O10.", "unstable_mode_per_cm": "111i", "that_mode_mostly_changes": ["O10–H25", "F12–H25"], "free_energy_at_25_C_kJ_per_mol": {"ωB97M-V": 36.7, "PBE0-D3(BJ)": 41.9, "r²SCAN-D4": 31.8, "LC-ωPBE-D3(BJ)": 39.5, "ωB97M-V in C-PCM": 38.2}, "energy_without_thermal_terms_by_ωB97M-V_kJ_per_mol": -37.4, "note": "By ωB97M-V, with the thermal terms, it lies under a neighbouring minimum, and so is no barrier from that side.", "centre": "Si2", "centre's_charge": 1.91, "centre's_neighbours": [{"atoms": "Si2–O10", "group": "OH(Si), which leaves", "length_ang": 1.892, "bond_order": 0.4, "charge": -0.92, "hydrogen_bonds_accepted": 0}, {"atoms": "Si2–O1", "group": "OH", "length_ang": 1.665, "bond_order": 0.71, "charge": -0.89, "hydrogen_bonds_accepted": 0, "angle_from_the_leaving_atom": 85}, {"atoms": "Si2–O3", "group": "OH", "length_ang": 1.655, "bond_order": 0.73, "charge": -0.88, "hydrogen_bonds_accepted": 1, "angle_from_the_leaving_atom": 91}, {"atoms": "Si2–O4", "group": "O(Si)", "length_ang": 1.674, "bond_order": 0.64, "charge": -1.01, "hydrogen_bonds_accepted": 1, "angle_from_the_leaving_atom": 89}, {"atoms": "Si2–F11", "group": "F", "length_ang": 1.695, "bond_order": 0.52, "charge": -0.64, "hydrogen_bonds_accepted": 0, "angle_from_the_leaving_atom": 178}], "other_changing_bonds": [{"atoms": "O10–H25", "length_ang": 1.21, "bond_order": 0.41}, {"atoms": "F12–H25", "length_ang": 1.139, "bond_order": 0.41}]}, {"point": "intermediate 2", "what": "an adduct", "molecules": "Si₄H₉O₆F + F⁻ + NH₄⁺ + 3 H₂O", "free_energy_at_25_C_kJ_per_mol": {"ωB97M-V": 41.7, "PBE0-D3(BJ)": 46.9, "r²SCAN-D4": 37.6, "LC-ωPBE-D3(BJ)": 45.6, "ωB97M-V in C-PCM": 42.1}, "energy_without_thermal_terms_by_ωB97M-V_kJ_per_mol": -36.5, "centre": "Si2", "centre's_charge": 1.92, "centre's_neighbours": [{"atoms": "Si2–O10", "group": "OH(Si), which leaves", "length_ang": 2.006, "bond_order": 0.32, "charge": -0.88, "hydrogen_bonds_accepted": 0}, {"atoms": "Si2–O1", "group": "OH", "length_ang": 1.657, "bond_order": 0.71, "charge": -0.88, "hydrogen_bonds_accepted": 0, "angle_from_the_leaving_atom": 82}, {"atoms": "Si2–O3", "group": "OH", "length_ang": 1.642, "bond_order": 0.75, "charge": -0.88, "hydrogen_bonds_accepted": 1, "angle_from_the_leaving_atom": 89}, {"atoms": "Si2–O4", "group": "O(Si)", "length_ang": 1.655, "bond_order": 0.67, "charge": -1.02, "hydrogen_bonds_accepted": 0, "angle_from_the_leaving_atom": 87}, {"atoms": "Si2–F11", "group": "F", "length_ang": 1.678, "bond_order": 0.53, "charge": -0.63, "hydrogen_bonds_accepted": 0, "angle_from_the_leaving_atom": 176}]}, {"point": "saddle 3", "what": "Between the two ends of its descents, Si2–O10 breaks.", "unstable_mode_per_cm": "96i", "that_mode_mostly_changes": ["Si2–O10"], "free_energy_at_25_C_kJ_per_mol": {"ωB97M-V": 43.3, "PBE0-D3(BJ)": 48.8, "r²SCAN-D4": 39.7, "LC-ωPBE-D3(BJ)": 48.2, "ωB97M-V in C-PCM": 43.8}, "energy_without_thermal_terms_by_ωB97M-V_kJ_per_mol": -35.1, "centre": "Si2", "centre's_charge": 1.94, "centre's_neighbours": [{"atoms": "Si2–O10", "group": "OH(Si), which leaves", "length_ang": 2.177, "bond_order": 0.24, "charge": -0.88, "hydrogen_bonds_accepted": 0}, {"atoms": "Si2–O1", "group": "OH", "length_ang": 1.648, "bond_order": 0.72, "charge": -0.89, "hydrogen_bonds_accepted": 0, "angle_from_the_leaving_atom": 79}, {"atoms": "Si2–O3", "group": "OH", "length_ang": 1.633, "bond_order": 0.76, "charge": -0.89, "hydrogen_bonds_accepted": 1, "angle_from_the_leaving_atom": 86}, {"atoms": "Si2–O4", "group": "O(Si)", "length_ang": 1.639, "bond_order": 0.69, "charge": -1.02, "hydrogen_bonds_accepted": 0, "angle_from_the_leaving_atom": 85}, {"atoms": "Si2–F11", "group": "F", "length_ang": 1.659, "bond_order": 0.55, "charge": -0.62, "hydrogen_bonds_accepted": 0, "angle_from_the_leaving_atom": 177}]}, {"point": "the products' complex", "molecules": "Si₄H₉O₆F + F⁻ + NH₄⁺ + 3 H₂O", "free_energy_at_25_C_kJ_per_mol": {"ωB97M-V": 14.5, "PBE0-D3(BJ)": 7.4, "r²SCAN-D4": 4.0, "LC-ωPBE-D3(BJ)": 15.4, "ωB97M-V in C-PCM": 21.9}, "energy_without_thermal_terms_by_ωB97M-V_kJ_per_mol": -58.7, "centre": "Si2", "centre's_charge": 2.0, "centre's_neighbours": [{"atoms": "Si2–O10", "group": "OH(Si), which leaves", "length_ang": 3.621, "bond_order": 0, "charge": -0.9, "hydrogen_bonds_accepted": 1}, {"atoms": "Si2–O1", "group": "OH", "length_ang": 1.614, "bond_order": 0.8, "charge": -0.93, "hydrogen_bonds_accepted": 0}, {"atoms": "Si2–O3", "group": "OH", "length_ang": 1.619, "bond_order": 0.78, "charge": -0.93, "hydrogen_bonds_accepted": 1}, {"atoms": "Si2–O4", "group": "O(Si)", "length_ang": 1.613, "bond_order": 0.72, "charge": -1.02, "hydrogen_bonds_accepted": 0}, {"atoms": "Si2–F11", "group": "F", "length_ang": 1.609, "bond_order": 0.62, "charge": -0.59, "hydrogen_bonds_accepted": 0}]}], "barrier": {"at_25_C_kJ_per_mol": {"ωB97M-V": 43.3, "PBE0-D3(BJ)": 48.8, "r²SCAN-D4": 39.7, "LC-ωPBE-D3(BJ)": 48.2, "ωB97M-V in C-PCM": 44.9}, "range_over_the_methods_kJ_per_mol": 9.1, "that_range_as_percent_of_ωB97M-V's_barrier": 21, "by_ωB97M-V_it_runs": "from the separate reactants to saddle 3", "its_parts_by_ωB97M-V_kJ_per_mol": {"energy_in_a_vacuum": -40.2, "the_continuum": 5.1, "zero_point_energy": 15.7, "thermal_enthalpy": -3.9, "minus_T_times_entropy": 66.6}, "the_same_rise_by_the_structures'_B3LYP-D4_kJ_per_mol": 54.3, "the_same_rise_in_repeats_kJ_per_mol": {"ωB97M-V/def2-QZVPPD": 45.6, "ωB97M-V by Psi4": 42.9}}, "rates": [{"celsius": 25, "barrier_by_ωB97M-V_kJ_per_mol": 43.3, "log10_of_the_rate_per_second_with_1_mol_per_L_of_etchant_with_its_parts_together": {"ωB97M-V": 5.2, "PBE0-D3(BJ)": 4.2, "r²SCAN-D4": 5.8, "LC-ωPBE-D3(BJ)": 4.4, "ωB97M-V in C-PCM": 4.9}}, {"celsius": 80, "barrier_by_ωB97M-V_kJ_per_mol": 55.5, "log10_of_the_rate_per_second_with_1_mol_per_L_of_etchant_with_its_parts_together": {"ωB97M-V": 4.7, "PBE0-D3(BJ)": 3.8, "r²SCAN-D4": 5.2, "LC-ωPBE-D3(BJ)": 3.9, "ωB97M-V in C-PCM": 4.4}}], "another_path": {"mechanism": "associative: the centre takes a new group, and the bond breaks afterwards", "points": ["the reactants' complex", "saddle 1", "intermediate 1", {"point": "saddle 4", "what": "Between the two ends of its descents, Si2–O10 breaks and H28 moves from F11 to O10.", "unstable_mode_per_cm": "155i", "that_mode_mostly_changes": ["O10–H28", "F11–H28"], "free_energy_at_25_C_kJ_per_mol": {"ωB97M-V": 51.6, "PBE0-D3(BJ)": 51.9, "r²SCAN-D4": 45.7, "LC-ωPBE-D3(BJ)": 52.7, "ωB97M-V in C-PCM": 57.9}, "energy_without_thermal_terms_by_ωB97M-V_kJ_per_mol": -23.6, "centre": "Si2", "centre's_charge": 1.92, "centre's_neighbours": [{"atoms": "Si2–O10", "group": "OH(Si), which leaves", "length_ang": 1.934, "bond_order": 0.39, "charge": -0.92, "hydrogen_bonds_accepted": 0}, {"atoms": "Si2–O1", "group": "OH", "length_ang": 1.656, "bond_order": 0.74, "charge": -0.91, "hydrogen_bonds_accepted": 0, "angle_from_the_leaving_atom": 89}, {"atoms": "Si2–O3", "group": "OH", "length_ang": 1.666, "bond_order": 0.7, "charge": -0.88, "hydrogen_bonds_accepted": 1, "angle_from_the_leaving_atom": 89}, {"atoms": "Si2–O4", "group": "O(Si)", "length_ang": 1.655, "bond_order": 0.66, "charge": -1.01, "hydrogen_bonds_accepted": 0, "angle_from_the_leaving_atom": 88}, {"atoms": "Si2–F12", "group": "F", "length_ang": 1.697, "bond_order": 0.5, "charge": -0.61, "hydrogen_bonds_accepted": 1, "angle_from_the_leaving_atom": 179}], "other_changing_bonds": [{"atoms": "O10–H28", "length_ang": 1.193, "bond_order": 0.43}, {"atoms": "F11–H28", "length_ang": 1.15, "bond_order": 0.39}]}, "the products' complex"], "barrier_at_25_C_kJ_per_mol": {"ωB97M-V": 51.6, "PBE0-D3(BJ)": 51.9, "r²SCAN-D4": 45.7, "LC-ωPBE-D3(BJ)": 52.7, "ωB97M-V in C-PCM": 57.9}}, "net_reaction": {"about": "That bond's reaction with the neutral reagent, between separate molecules in the continuum with no explicit water, each at 1 mol/L but for water, which is pure. Against eight measured equilibria, ωB97M-V's net reactions are 28 kJ/mol (109%) too favourable for the four in which HF replaces a borate's OH, and 6 (47%) off on average for the rest. Against the NBS tables (Wagman et al., J. Phys. Chem. Ref. Data 11, Suppl. 2, 1982), ωB97M-V in SMD hydrates a lone HF 14 kJ/mol (43%) too weakly, and a water 4 kJ/mol (16%) too strongly, which by itself makes the side with HF too high.", "smiles": "F + O[Si]1(O)O[SiH2]O[SiH2]O[SiH2]O1 >> O[SiH2]O[SiH2]O[SiH2]O[Si](O)(O)F", "free_energy_at_25_C_kJ_per_mol": {"ωB97M-V": -5.7, "PBE0-D3(BJ)": -5.5, "r²SCAN-D4": -10.5, "LC-ωPBE-D3(BJ)": -3.1, "CCSD(T)": -1.9, "ωB97M-V in C-PCM": -3.5}, "energy_without_thermal_terms_by_ωB97M-V_kJ_per_mol": -48.8}, "starts_in_the_search": 10444, "series": ["Si(OH)₂ in a ring of O and SiH₂, in which what changes is the ring's size", "Si(OH)₂–O in the ring Si(OH)₂O(SiH₂O)₃ with each etchant"], "structures_ang": {"the separate cluster": ["O -2.211 0.746 1.467", "Si -0.635 1.121 1.252", "O -0.137 2.342 2.213", "O -0.339 1.629 -0.256", "Si 0.154 1.433 -1.803", "O 0.907 -0.010 -1.973", "Si 0.904 -1.643 -1.851", "O 0.409 -2.089 -0.355", "Si 0.445 -1.830 1.262", "O 0.181 -0.243 1.573", "H -2.886 1.430 1.338", "H -0.275 2.275 3.170", "H -1.032 1.480 -2.681", "H 1.126 2.494 -2.123", "H -0.047 -2.215 -2.824", "H 2.286 -2.110 -2.078", "H 1.777 -2.171 1.799", "H -0.627 -2.641 1.869"], "the reactants' complex": ["O -0.251 -0.575 1.580", "Si -0.500 -1.753 0.479", "O -1.910 -2.531 0.654", "O -0.417 -1.125 -1.030", "Si 0.581 -0.556 -2.195", "O 2.099 -0.407 -1.573", "Si 3.461 -1.260 -1.217", "O 3.227 -2.109 0.160", "Si 2.271 -3.057 1.095", "O 0.700 -2.832 0.684", "F -3.813 0.892 -0.032", "F -3.988 -1.355 -0.428", "N 1.550 1.568 0.963", "O -0.626 3.264 0.546", "O -2.247 2.517 -1.489", "O -2.042 1.300 1.965", "H -0.973 0.111 1.748", "H -2.722 -2.129 0.251", "H 0.125 0.785 -2.602", "H 0.604 -1.509 -3.322", "H 4.547 -0.292 -0.982", "H 3.755 -2.188 -2.328", "H 2.485 -2.667 2.502", "H 2.597 -4.474 0.852", "H -3.911 -0.277 -0.247", "H 2.074 1.377 0.103", "H 1.061 0.703 1.272", "H 2.197 1.888 1.691", "H 0.822 2.300 0.777", "H -1.174 3.069 -0.261", "H -0.651 4.224 0.670", "H -1.787 2.002 -2.169", "H -2.835 1.872 -1.027", "H -1.562 2.083 1.615", "H -2.748 1.140 1.295"], "saddle 1": ["O 0.113 0.123 1.791", "Si 0.488 1.100 0.510", "O -0.385 2.458 0.960", "O 2.033 1.639 0.488", "Si 3.532 1.002 0.285", "O 3.794 0.521 -1.261", "Si 3.120 -0.318 -2.497", "O 1.619 0.244 -2.851", "Si 0.051 0.154 -2.380", "O -0.218 0.905 -0.951", "F 1.490 -0.814 -0.124", "F -2.686 -1.796 -0.278", "N -0.133 -2.889 -0.091", "O -2.197 0.187 3.246", "O -2.966 2.465 0.037", "O -3.578 0.014 0.954", "H 0.604 -0.713 1.805", "H -0.263 2.785 1.863", "H 3.790 -0.100 1.232", "H 4.476 2.112 0.530", "H 3.089 -1.765 -2.211", "H 3.957 -0.042 -3.683", "H -0.735 0.895 -3.388", "H -0.378 -1.256 -2.333", "H -3.378 0.901 0.540", "H 0.570 -2.093 -0.112", "H -0.019 -3.435 0.769", "H -1.097 -2.497 -0.127", "H 0.013 -3.506 -0.895", "H -1.312 0.143 2.810", "H -2.238 -0.589 3.825", "H -2.921 2.543 -0.928", "H -2.028 2.535 0.344", "H -3.074 -0.954 0.276", "H -3.132 0.040 1.846"], "intermediate 1": ["O -0.875 -1.380 -0.475", "Si 0.533 -0.437 -0.898", "O 1.483 -1.754 -0.468", "O -0.061 -0.129 -2.427", "Si 0.449 0.787 -3.682", "O 0.684 2.352 -3.234", "Si 1.533 3.341 -2.242", "O 1.054 3.162 -0.685", "Si 1.023 2.142 0.600", "O 0.209 0.752 0.253", "F 2.014 0.428 -1.330", "F -1.165 -3.446 0.608", "N -0.928 -1.977 2.965", "O -2.003 0.451 1.902", "O -3.304 -0.120 -0.463", "O 1.812 -1.710 2.341", "H -1.757 -0.949 -0.577", "H 2.419 -1.627 -0.681", "H 1.700 0.251 -4.259", "H -0.633 0.790 -4.686", "H 2.979 3.064 -2.363", "H 1.214 4.727 -2.633", "H 0.243 2.812 1.660", "H 2.398 1.861 1.058", "H -0.998 -2.503 0.094", "H -1.395 -1.076 2.729", "H -1.193 -2.283 3.906", "H 0.108 -1.856 2.894", "H -1.198 -2.686 2.259", "H -2.095 1.258 2.432", "H -1.209 0.594 1.335", "H -3.090 0.154 0.458", "H -4.048 -0.735 -0.381", "H 1.729 -1.807 1.366", "H 2.369 -2.452 2.622"], "saddle 2": ["O -2.339 -0.558 1.311", "Si -1.301 -0.465 0.013", "O -1.468 0.601 -1.243", "O 0.088 -1.397 0.052", "Si 1.139 -1.871 1.216", "O 0.356 -2.071 2.642", "Si -0.478 -1.392 3.880", "O -0.587 0.230 3.673", "Si -0.814 1.407 2.552", "O -0.414 0.854 1.039", "F -2.146 -1.650 -0.857", "F 1.510 1.804 0.086", "N 2.577 0.465 -2.086", "O -0.400 3.128 -1.346", "O -1.058 -0.298 -3.785", "O 0.984 -1.766 -2.637", "H -3.042 -1.219 1.228", "H -1.123 1.522 -1.173", "H 1.696 -3.176 0.813", "H 2.206 -0.863 1.386", "H -1.820 -2.001 3.943", "H 0.272 -1.624 5.130", "H -2.196 1.909 2.609", "H 0.151 2.487 2.846", "H 0.591 1.321 0.555", "H 2.164 0.949 -1.260", "H 3.541 0.188 -1.872", "H 2.588 1.106 -2.887", "H 2.008 -0.389 -2.327", "H -0.837 3.798 -0.799", "H 0.408 2.885 -0.849", "H -1.835 -0.792 -4.088", "H -1.305 0.046 -2.890", "H 0.255 -1.339 -3.148", "H 0.628 -1.829 -1.728"], "intermediate 2": ["O -1.935 -1.975 0.265", "Si -0.682 -1.164 -0.454", "O -0.888 0.074 -1.513", "O 0.835 -1.362 0.176", "Si 1.513 -1.848 1.584", "O 0.435 -2.699 2.478", "Si -0.991 -2.766 3.281", "O -1.750 -1.313 3.230", "Si -2.146 -0.044 2.272", "O -1.036 0.124 1.043", "F -0.479 -2.286 -1.684", "F 0.473 1.976 1.194", "N 2.332 1.308 -0.631", "O 0.295 0.318 -3.949", "O 1.216 2.638 -2.875", "O -0.883 2.740 -0.998", "H -2.175 -2.818 -0.146", "H -0.988 1.016 -1.222", "H 2.646 -2.740 1.272", "H 1.957 -0.662 2.346", "H -1.834 -3.813 2.674", "H -0.713 -3.060 4.701", "H -3.509 -0.203 1.740", "H -2.029 1.182 3.087", "H -0.345 0.948 1.130", "H 3.305 1.519 -0.391", "H 1.688 1.590 0.151", "H 2.233 0.300 -0.792", "H 2.056 1.827 -1.495", "H -0.390 0.377 -4.632", "H -0.191 0.132 -3.108", "H 1.637 3.265 -3.482", "H 0.916 1.869 -3.424", "H -0.188 2.891 -1.674", "H -0.388 2.660 -0.152"], "saddle 3": ["O -2.405 -1.575 0.329", "Si -1.077 -1.166 -0.557", "O -1.053 0.153 -1.520", "O 0.367 -1.739 -0.034", "Si 1.089 -2.252 1.342", "O -0.021 -2.832 2.396", "Si -1.354 -2.604 3.321", "O -1.786 -1.023 3.333", "Si -1.905 0.334 2.419", "O -0.903 0.227 1.106", "F -1.296 -2.247 -1.796", "F 1.000 1.749 0.971", "N 2.719 0.878 -0.843", "O 1.107 0.473 -3.160", "O 0.906 3.222 -3.113", "O -0.670 2.716 -0.857", "H -2.932 -2.309 -0.020", "H -0.978 1.086 -1.173", "H 1.999 -3.358 0.990", "H 1.823 -1.132 1.967", "H -2.452 -3.433 2.789", "H -1.025 -2.981 4.709", "H -3.303 0.535 2.005", "H -1.424 1.468 3.238", "H -0.071 0.855 1.076", "H 2.042 1.214 -0.098", "H 3.415 1.606 -1.030", "H 2.202 0.662 -1.723", "H 3.205 0.036 -0.518", "H 1.231 -0.172 -3.871", "H 0.267 0.232 -2.701", "H 0.424 3.589 -3.870", "H 1.002 2.262 -3.308", "H -0.144 2.991 -1.644", "H -0.001 2.536 -0.155"], "the products' complex": ["O -2.905 -0.056 -0.086", "Si -2.257 -1.103 -1.130", "O -1.578 -0.353 -2.394", "O -1.248 -2.150 -0.432", "Si 0.110 -2.939 0.003", "O 1.073 -1.934 0.886", "Si 1.393 -1.496 2.445", "O 0.186 -0.571 3.028", "Si -0.835 0.713 2.980", "O -1.138 1.190 1.439", "F -3.509 -1.957 -1.669", "F 0.662 2.158 -0.032", "N -0.996 2.429 -2.100", "O 2.515 2.464 1.882", "O 0.837 -0.817 -3.196", "O 2.052 0.096 -0.969", "H -2.278 0.460 0.493", "H -0.660 -0.616 -2.736", "H -0.276 -4.095 0.836", "H 0.864 -3.326 -1.203", "H 1.483 -2.710 3.280", "H 2.654 -0.731 2.412", "H -2.130 0.287 3.545", "H -0.221 1.810 3.758", "H -0.406 1.589 0.863", "H -0.310 2.403 -1.299", "H -1.301 1.454 -2.303", "H -0.553 2.832 -2.932", "H -1.809 2.999 -1.846", "H 2.923 1.589 1.957", "H 1.849 2.365 1.161", "H 1.070 -1.755 -3.283", "H 1.341 -0.493 -2.399", "H 1.535 0.873 -0.639", "H 1.865 -0.605 -0.319"], "saddle 4": ["O 0.423 -0.073 3.641", "Si 0.550 0.296 2.032", "O 1.740 -0.361 1.069", "O -0.616 1.253 1.351", "Si -0.983 2.292 0.157", "O -1.677 1.431 -1.078", "Si -2.884 0.311 -1.198", "O -2.670 -0.844 -0.060", "Si -2.213 -1.287 1.450", "O -0.568 -1.230 1.628", "F 0.698 -2.888 0.573", "F 1.552 1.616 2.394", "N 0.028 -2.396 -2.077", "O 0.532 0.282 -2.680", "O 2.711 0.956 -1.122", "O 3.118 3.154 0.642", "H -0.081 -0.874 3.841", "H 1.604 -1.266 0.733", "H -1.968 3.265 0.670", "H 0.216 2.939 -0.403", "H -2.777 -0.311 -2.529", "H -4.187 0.973 -0.984", "H -2.615 -2.697 1.618", "H -2.834 -0.401 2.451", "H 0.303 -2.616 -1.096", "H 0.555 -2.993 -2.722", "H 0.223 -1.382 -2.293", "H 0.033 -2.132 1.129", "H -0.973 -2.586 -2.197", "H -0.196 0.797 -2.290", "H 1.333 0.552 -2.168", "H 3.534 0.535 -1.413", "H 2.432 0.458 -0.314", "H 3.069 2.506 -0.091", "H 2.587 2.722 1.337"]}, "run_times": ["search by a learned potential (OrbMol-v2) plus a model of solvation (35 atoms): 819 s on 32 vCPUs (AMD EPYC).", "convergence of saddles, with the descents to their ends, by B3LYP-D4 in C-PCM water, in PySCF, 4 runs (35 atoms): 1,281 to 2,042 s each on 16 vCPUs (AMD EPYC, Intel Xeon).", "relaxation of the lowest candidates by B3LYP-D4 in C-PCM water, in PySCF, 4 runs (35 atoms): 715 to 1,169 s each on 16 vCPUs (AMD EPYC, Intel Xeon).", "vibrations by B3LYP-D4 in C-PCM water, in PySCF, 8 runs (35 atoms): 1,521 to 2,539 s each on 32 vCPUs (AMD EPYC, Intel Xeon).", "search by a learned potential (OrbMol-v2) plus a model of solvation, 3 runs (17 to 20 atoms): 283 to 483 s each on 16 vCPUs (AMD EPYC).", "relaxation of the lowest candidates by B3LYP-D4 in C-PCM water, in PySCF, 2 runs (18 to 20 atoms): 297 to 342 s each on 8 vCPUs (AMD EPYC).", "vibrations by B3LYP-D4 in C-PCM water, in PySCF, 3 runs (17 to 20 atoms): 161 to 442 s each on 16 vCPUs (AMD EPYC).", "relaxation of the lowest candidates by B3LYP-D4 in C-PCM water, in PySCF, 2 runs (2 to 17 atoms): 12 to 150 s each on 4 vCPUs (AMD EPYC).", "search by a learned potential (OrbMol-v2) plus a model of solvation (2 atoms): 11 s on 4 vCPUs (AMD EPYC).", "vibrations by B3LYP-D4 in C-PCM water, in PySCF (2 atoms): 7 s on 4 vCPUs (AMD EPYC).", "def2-TZVPD single points in PySCF, in four functionals in SMD water, and in ωB97M-V also in C-PCM and a vacuum, 8 runs (35 atoms): 1,394 to 1,743 s each on 8 vCPUs (AMD EPYC, Intel Xeon).", "ωB97M-V/def2-QZVPPD single point in SMD water, in PySCF, 8 runs (35 atoms): 408 to 918 s each on 32 vCPUs (AMD EPYC, Intel Xeon).", "def2-TZVPD single points in PySCF, in four functionals in SMD water, and in ωB97M-V also in C-PCM and a vacuum, 4 runs (2 to 20 atoms): 11 to 614 s each on 4 vCPUs (AMD EPYC, Intel Xeon).", "ωB97M-V/def2-QZVPPD single point in SMD water, in PySCF (18 atoms): 176 s on 8 vCPUs (AMD EPYC).", "ωB97M-V/def2-QZVPPD single point in SMD water, in PySCF (17 atoms): 204 s on 4 vCPUs (AMD EPYC)."]}